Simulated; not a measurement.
{"formula": "MnNbO3", "space_group": "P-1", "property": "magnetic ground state among collinear orders", "method": {"name": "r²SCAN+U (U = 1.7 eV on Mn)", "program": "dft", "known_error": "On oxides and halides with a U in our tests, it told rightly whether a magnet has a net moment or is an antiferromagnet in 158 of 184, missed measured ordered moments by 0.3 μB on average, and gave an order to 10 of 11 that really have none. Its competing phases and elements may have used one too. Put on one zero, their energies agreed within 0.13 meV per atom in nine of ten, but about one magnetic run in fifty ended in another state."}, "notes": ["The moments are spins alone, and a site's is that within a sphere whose radius is about 0.4 of its atom's shortest bond.", "In our tests on oxides, the gap in r²SCAN with a U missed measured ones by 0.5 eV on average, and was about as often too wide as too narrow."], "caution": "Some of these results are doubtful; see the notes after them.", "structure": {"cell": {"a": 5.137, "b": 5.236, "c": 5.702, "alpha": 66.43, "beta": 64.26, "gamma": 61.34}, "sites": [["Mn", "2i", 0.1391, 0.1501, 0.0726], ["Nb", "2i", 0.3667, 0.3608, 0.4639], ["O", "2i", 0.0463, 0.4727, 0.2626], ["O", "2i", 0.2795, 0.9327, 0.7204], ["O", "2i", 0.4455, 0.7447, 0.2351]], "relaxed_in": "r²SCAN+U (U = 1.7 eV on Mn)", "starting_structure": "a calculated one from the Open Quantum Materials Database"}, "values": {"magnetic_order": "antiferromagnetic", "kind_of_order_is_decided_in_this_method": true, "net_moment_μB_per_formula_unit": 0.0, "site_moments_μB": {"Mn": [4.13, -4.13]}, "list_of_orders": [{"order": "the ground state's order (spins opposed in all of the Mn–Mn pairs at 3.09 Å, all at 3.13 Å, all at 4.24 Å and none at 5.15 Å)", "energy_meV_per_magnetic_atom": -24}, {"order": "spins opposed in all of the Mn–Mn pairs at 3.09 Å, all at 3.13 Å, none at 4.24 Å and none at 5.15 Å", "energy_meV_per_magnetic_atom": -23}, {"order": "spins opposed in all of the Mn–Mn pairs at 3.09 Å, half at 3.13 Å, none at 4.24 Å and all at 5.15 Å", "energy_meV_per_magnetic_atom": -22}, {"order": "spins opposed in all of the Mn–Mn pairs at 3.09 Å, half at 3.13 Å, all at 4.24 Å and all at 5.15 Å", "energy_meV_per_magnetic_atom": -19.8}, {"order": "parallel spins", "energy_meV_per_magnetic_atom": 0}]}, "ground_state": {"method": "r²SCAN+U", "program": "dft", "energy_above_hull_meV_per_atom": 43}, "notes_on_the_results": {"notes": ["By their coarse meshes of k-points, the list's energies can be several meV off.", "The crystal's relaxation began in space group R-3 with 10 atoms in the primitive cell, and didn't keep that symmetry.", "Spins are opposed in all of the Mn–Mn pairs at 3.07 Å and in all at 3.12 Å. The spins form alternating (011) layers, 1.7 to 2.1 Å apart.", "This is the lowest state found from 16 collinear starts. The list's distances and energies, per Mn, are from rougher runs with fewer k-points, on the structure relaxed from parallel spins. With the two compared states relaxed and with the full k-points, this state lies 25 meV per Mn below parallel spins. The list leaves out further states, from −17.2 up."]}}